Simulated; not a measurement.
{"formula": "Y3Co2Sn7", "space_group": "Cmmm", "property": "Bader charges", "method": {"name": "r²SCAN, with Bader's analysis of the density", "program": "our DFT code", "known_error": "In our tests on over 100 crystals, our DFT code's and VASP's mean charges of an element differed by 0.01 e in the median, and by about 0.3 e at most, in perchlorates, where our DFT code's match a calculation with all the electrons."}, "notes": ["Sites are numbered by element in the order of the structure's list, and are given only where an element's atoms differ by 0.05 e or more.", "A Bader charge is not an oxidation state: in a salt it's usually smaller, and in an alloy it also counts how the atoms share the space.", "Our own script averages the atoms' charges, and gives any maximum of the density on a bond between two like atoms of a non-metal or metalloid to those atoms.", "Electrons between the atoms, as in an electride, count as an atom's unless the density has a maximum there.", "The values leave out spin–orbit coupling.", "The remaining notes are on the crystal's structure and ground state.", "r²SCAN puts the magnetic metals Cr, Fe and Co too low in energy beside many of their compounds, so one that has been made can seem unstable, most of all where that element is among its competing phases."], "values": {"mean_charges_e": {"Y": 1.61, "Co": -0.66, "Sn": -0.5}, "charges_of_unlike_sites_e": {"Y1": 1.57, "Y2": 1.63, "Sn1": -0.63, "Sn2": -0.89, "Sn3": -0.29, "Sn4": -0.26}, "mean_basin_volumes_Å3": {"Y": 17.5, "Co": 16.2, "Sn": 27.2}}, "structure": {"cell": {"a": 4.545, "b": 27.072, "c": 4.476}, "sites": [["Y", "2a", 0, 0, 0], ["Y", "4j", 0, 0.3153, 0.5], ["Co", "4i", 0, 0.1282, 0], ["Sn", "2c", 0.5, 0, 0.5], ["Sn", "4i", 0, 0.2178, 0], ["Sn", "4i", 0, 0.4085, 0], ["Sn", "4j", 0, 0.09, 0.5]], "relaxed_in": "r²SCAN", "starting_structure": "a calculated one from the Alexandria database"}, "ground_state": {"method": "r²SCAN", "program": "our DFT code", "energy_above_hull_meV_per_atom": 66, "magnetic_order": "none"}, "run_times": {"this_property": ["Our DFT code, r²SCAN single point with Bader charges (12 atoms, 324 k-points): 32 s on 16 vCPUs (Intel Xeon)."]}}